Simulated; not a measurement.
{"formula": "PaTiCl6", "space_group": "C2/m", "property": "Bader charges", "method": {"name": "r²SCAN+U+rVV10 (U = 1.4 eV on Ti), with Bader's analysis of the density", "program": "our DFT code", "known_error": "In our tests on over 100 crystals, our DFT code's and VASP's mean charges of an element differed by 0.01 e in the median, and by about 0.3 e at most, in perchlorates, where our DFT code's match a calculation with all the electrons."}, "notes": ["A Bader charge is not an oxidation state: in a salt it's usually smaller, and in an alloy it also counts how the atoms share the space.", "Our own script averages the atoms' charges, and gives any maximum of the density on a bond between two like atoms of a non-metal or metalloid to those atoms.", "The values leave out spin–orbit coupling.", "The remaining notes are on the crystal's structure and ground state.", "Few compounds of Pa have been made, so a missing competing phase is likelier than usual.", "A partly filled 5f shell has several states in r²SCAN, and a calculation can end in one that is up to 0.1 eV per atom above the lowest, with another gap and another ranking of the magnetic orders.", "r²SCAN puts the filled 5f levels of protactinium too high and the empty ones too low, so the real gap may be much wider than r²SCAN's, as it was by 1.5 to 2 eV in our tests of three dioxides.", "With spin–orbit coupling a gap in r²SCAN+U+rVV10 is usually too narrow, so it needn't be nearer the real one than the gap without.", "r²SCAN+U+rVV10 can choose the wrong magnetic order, or give one to a crystal that really has none."], "caution": "The crystal's structure or ground state is in some doubt; see the notes after the results.", "structure": {"cell": {"a": 6.427, "b": 11.002, "c": 6.419, "beta": 107.82}, "sites": [["Pa", "2a", 0, 0, 0], ["Ti", "2d", 0, 0.5, 0.5], ["Cl", "4i", 0.2527, 0, 0.7426], ["Cl", "8j", 0.237, 0.3376, 0.741]], "relaxed_in": "r²SCAN+U+rVV10 (U = 1.4 eV on Ti)", "starting_structure": "a calculated one from the Alexandria database"}, "values": {"mean_charges_e": {"Pa": 2.47, "Ti": 1.6, "Cl": -0.68}, "mean_basin_volumes_Å3": {"Pa": 19.7, "Ti": 11.6, "Cl": 30.7}}, "ground_state": {"method": "r²SCAN+U+rVV10", "program": "our DFT code", "energy_above_hull_meV_per_atom": 33, "magnetic_order": "ferromagnetic", "kind_of_order_is_decided_in_this_method": false}, "notes_on_the_results": {"notes": ["The remaining notes are on the crystal's structure and ground state.", "The ground state's moments on protactinium are the spins alone, without the orbital moments that spin–orbit coupling brings. The real moments on protactinium, and their order, may be quite different, or they may vanish.", "The magnetic order is undecided, since the lowest states are too close to rank with confidence."]}, "run_times": {"this_property": ["Our DFT code, r²SCAN+U+rVV10 single point with Bader charges (8 atoms, 192 k-points, spin-polarised): 25 s on 16 vCPUs (Intel Xeon)."]}}